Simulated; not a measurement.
{"what": "Modifying a surface, as before an etch: added HF, on bare anatase TiO₂(101)", "coverage": "1 HF molecule in the cell, which is 0.9 per nm², or 1/6 for each (1×1) cell of the unreconstructed face", "series": "The coverage changes, through 1, 2, 3, 4, 6 and 9 in the cell.", "method": "Plane-wave PAW DFT in our DFT code, with a smooth cutoff centred on 570 eV, a Γ-centred 2×2 mesh, a dipole correction, and Gaussian smearing of 0.02 eV, extrapolated to zero. Slabs and gases were relaxed in r²SCAN+rVV10. RPBE, rev-vdW-DF2 and HSE06 are single points on the r²SCAN+rVV10 structures and lattice, and of those only rev-vdW-DF2 has dispersion. The cell keeps the untreated lattice, so a modified layer can be strained. Energies have no zero-point, thermal or spin–orbit terms, and none is a barrier. Each slab's energy had a search for lower electronic states, spin-polarised ones included (a lighter one in HSE06). Each gas is the lowest of a few shapes, in each functional's own lowest spin, which needn't be the measured ground state.", "starting_surface": "Ti₄₈O₉₆, over 116.0 Å². The slab was cut from the bulk crystal, with 4 corrugated layers, of which the lowest is held. Its back is bare and relaxed.", "search": "Basin hopping with short anneals, on the learned potentials PET-MAD-XS and PET-MAD-S (1.6), which have no spin, tried 4,865 structures, with the added atoms on the surface, in its bonds and beneath it. The lowest structures with other added elements were also tried here, first on a learned potential. The surface's own atoms could move, but none was added or lost. A structure didn't count if a molecule had come off (but for a hydride that hydrogen bonds hold), if two like added atoms had bonded, if one lay among the held atoms, or if it stood over 6 Å above the starting top. DFT calculated 16 of them and relaxed 12, with PET-MAD-S choosing the optimiser's steps. The lowest in this cell needn't be the real surface's form, nor one that it can reach.", "known_errors": "This surface's values haven't been checked against measurements. On elemental metals, r²SCAN+rVV10 overbound 14 measured adatoms by a mean 12% of their bonds (0.41 eV), and RPBE erred by 5%. Against nine measured enthalpies of reactions among main-group gases, the bare electronic energies were off by a mean 2% (0.16 eV) in r²SCAN+rVV10, 8% in RPBE, 5% in rev-vdW-DF2 and 2% in HSE06. Against four of tungsten's fluorides, which also lack spin–orbit coupling, r²SCAN+rVV10 overbound by a mean 7% (0.9 eV). Removal energies haven't been checked against measurements, and aren't etch rates. They can jump by several eV between coverages, with how well the hole heals. Of about 1,600 whose remaining atoms another calculation also reached, a fifth were over 10% lower with the rest in its lowest known form. RPBE's removal energies can be far below the others'. In one test each on Si, TiN and HfO₂, relaxing the slabs in RPBE at its own volume raised them by 1, 5 and 19% (up to 0.65 eV), which closed under a fifth of that difference. A second search, twice as hard and from another seed, ended over 0.05 eV a cell above or below the first in 3 of 78 plain overlayers, and in 33 of 76 rebuilt layers. Those 33 differed by a median 3% of the mean reaction energy (0.04 eV), and four by over 10%. On the same structures and one k-point, VASP differed from our DFT code by a mean 0.7% in both 173 reaction energies (0.01 eV) and 100 removal energies (0.03 eV).", "lowest_structure_in_r²SCAN+rVV10": "The added atoms lie on the surface, and break none of its back bonds. Still whole: 0 of the 1 HF.", "reaction_energies_eV (negative is downhill)": [{"reaction": "HF(g) → HF(surface, split or whole)", "mean_from_the_starting_surface": {"r²SCAN+rVV10": -1.23, "RPBE": -0.7, "rev-vdW-DF2": -1.04, "HSE06": -0.98}, "methods_on_its_sign": "they agree"}], "the_modified_layer": {"about": "All in r²SCAN+rVV10, as means over each group. For the surface's own atoms, two numbers are the values before and after the modification. Bonds are judged by distance. A back bond joins two of the starting surface's atoms, other than H and terminal groups, and counts as broken once it's 25% longer or another atom has gone into it. ICOHP (more negative for a stronger covalent bond, and not a bond energy) and the bond order ICOBI come from our DFT code's own, still provisional projection, and compare only between bonds of the same elements. Bader's charges are left out where their basins are in doubt. Löwdin's depend on the projection, and show only trends.", "added_atoms": [{"atoms": "1 F, bonded to 1 Ti", "height_over_those_Å": 1.58, "Bader_charge_e": -0.65, "Löwdin_charge_e": -0.43, "F–Ti": {"length_Å": 1.793, "ICOHP_eV": -5.78, "ICOBI": 0.84}}, {"atoms": "1 H, bonded to 1 O", "height_over_those_Å": 0.65, "Bader_charge_e": 0.63, "Löwdin_charge_e": 0.44, "H–O": {"length_Å": 0.967, "ICOHP_eV": -9.36, "ICOBI": 0.77}}], "lowest_and_highest_added_atom_over_the_starting_top_Å": [0.69, 1.11], "mean_distance_to_the_nearest_like_added_atom_Å": {"H": 10.25, "F": 10.25}, "the_surface's_atoms": [{"atoms": "1 O, bonded to 1 H of the added atoms", "rise_Å": 0.05, "Bader_charge_e": [-1.04, -1.23], "change_of_Löwdin_charge_e": -0.14, "back_bonds_an_atom": {"before": 2.0, "kept": 2.0}, "kept_back_bonds": {"to": "Ti", "length_Å": [1.829, 2.025], "ICOHP_eV": [-5.92, -3.54], "ICOBI": [0.99, 0.515]}}, {"atoms": "1 Ti, bonded to 1 F of the added atoms", "rise_Å": 0.42, "Bader_charge_e": [2.29, 2.38], "change_of_Löwdin_charge_e": 0.06, "back_bonds_an_atom": {"before": 5.0, "kept": 5.0}, "kept_back_bonds": {"to": "O", "length_Å": [1.912, 2.0], "ICOHP_eV": [-4.78, -3.81], "ICOBI": [0.746, 0.569]}}], "broken_back_bonds_in_the_cell": 0}, "levels_eV": {"about": "The edges are the highest filled and lowest empty levels on the mesh, from the vacuum over the top face. The whole slab's are often states of its untreated back. They are a thin slab's, which may be surface states, and aren't the bulk's ionisation energy or electron affinity.", "edges": {"r²SCAN+rVV10": {"before": {"whole_slab": [-7.74, -5.0]}, "after": {"whole_slab": [-7.83, -5.08]}}, "HSE06": {"before": {"whole_slab": [-8.47, -4.59]}, "after": {"whole_slab": [-8.59, -4.7]}}}, "rise_of_the_vacuum_level_over_the_held_atoms'_potential": {"r²SCAN+rVV10": 0.1, "RPBE": 0.1, "rev-vdW-DF2": 0.08, "HSE06": 0.12}}, "other_structures": {"others_that_r²SCAN+rVV10_relaxed_to_within_0.01_to_0.2_eV_a_cell": 2, "some_with_other_sites_or_bonds (which needn't be the next lowest)": [{"r²SCAN+rVV10_energy_above_this_one_eV_a_cell": 0.2, "added_atoms": "1 F bonded to 2 Ti; 1 H bonded to 1 O. Broken bonds of the surface's own: 1."}]}, "structure": {"about": "Relaxed in r²SCAN+rVV10, in Cartesian Å, and without its 102 deepest atoms.", "cell": [[11.325, 0.0, 0.0], [0.0, 10.247, 0.0], [0.0, 0.0, 32.0]], "added": ["F 1.79 0.12 15.91", "H 0.77 8.07 15.49"], "others": ["O 1.89 2.69 14.89", "O 0.11 7.80 14.85", "O 7.55 7.75 14.80", "O 5.67 2.63 14.80", "O 9.46 2.63 14.80", "O 3.75 7.77 14.78", "Ti 1.91 0.97 14.34", "O 7.55 0.51 14.17", "O 9.46 5.66 14.15", "O 1.88 5.68 14.14", "O 5.66 5.66 14.14", "O 3.81 0.53 14.11", "O 11.30 0.56 14.02", "Ti 7.55 6.16 13.93", "Ti 5.67 1.03 13.93", "Ti 9.41 1.03 13.92", "Ti 3.77 6.17 13.92", "Ti 0.02 6.09 13.86", "O 3.78 4.19 13.43", "O 7.56 4.20 13.42", "Ti 1.92 3.74 13.40", "Ti 5.66 3.81 13.40", "O 9.44 9.30 13.40", "Ti 9.42 3.80 13.39", "Ti 7.56 8.92 13.39", "O 0.01 4.23 13.38", "O 5.67 9.31 13.37", "Ti 3.79 8.95 13.35", "O 1.89 9.33 13.34", "Ti 0.04 9.07 13.21", "O 1.90 2.00 12.52", "O 5.69 1.98 12.43", "O 9.38 1.99 12.43", "O 11.29 7.12 12.43", "O 7.56 7.09 12.42", "O 3.78 7.10 12.41", "O 1.90 4.24 11.39", "O 5.66 4.22 11.36", "O 9.44 4.22 11.35", "O 7.56 9.34 11.34", "O 3.79 9.34 11.33", "O 11.31 9.35 11.33"]}, "run_times": ["r²SCAN+rVV10 relaxation of the starting surface in our DFT code, with other functionals' single points (144 atoms): 764 s on 16 vCPUs (AMD EPYC).", "r²SCAN+rVV10 relaxations of a gas in our DFT code, with other functionals' single points (2 atoms): 1,851 s on 8 vCPUs (AMD EPYC).", "relaxations with the treatment undone, on the learned potential PET-MAD-S (1.6): 39 s on 16 vCPUs (AMD EPYC).", "HSE06 single points in our DFT code, from r²SCAN+rVV10's states (144 atoms): 64 s on one H100.", "basin hopping on the learned potentials PET-MAD-XS and PET-MAD-S (1.6), 2 runs (146 atoms): 1,884 to 2,038 s each on 16 vCPUs (AMD EPYC).", "r²SCAN+rVV10 relaxations of a coverage's candidates in our DFT code, with other functionals' single points (146 atoms): 4,778 s on 16 vCPUs (AMD EPYC).", "relaxations with a learned potential, and not DFT (146 atoms): 2 s on one shared H100.", "a look for atoms to remove, on the learned potential PET-MAD-S (1.6): 1 s on 16 vCPUs (Intel Xeon).", "HSE06 single points in our DFT code, from r²SCAN+rVV10's states (146 atoms): 57 s on one H200."]}